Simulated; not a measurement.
{"formula": "VTe2", "space_group": "R-3m", "property": "plasma frequency and Fermi velocity", "method": {"name": "r²SCAN+rVV10", "program": "The DFT code and BoltzTraP2 26.3.1", "known_error": "In our tests on 28 metals, its plasma frequencies missed the measured ones by 13% in the median and were mostly too high, most of all in the magnets Fe and FeSn, at 1.7 and 2.6 times the measured."}, "notes": ["BoltzTraP2 interpolated the bands from 2596 irreducible k-points. The sums over the Fermi surface are at 300 K, without spin–orbit coupling. The plasma frequency is Drude's, unscreened. All electrons are taken to have one mean free path λ, which isn't calculated. Correlations that make electrons heavier are left out.", "These are the figures of the magnetic order that is given, and can change much with that order.", "The remaining notes are on the crystal's structure and ground state.", "r²SCAN+rVV10 can give a metal moments that are too large, or that the real one lacks, and can choose the wrong order."], "caution": "Some of these results are doubtful; see the notes after them.", "values": {"plasma_frequency_eV": 0.61, "rms_fermi_velocity_1e5_m_per_s": 1.57, "resistivity_times_mean_free_path_1e-16_ohm_m2": 229, "lowest_plasma_frequency_eV": 0.52, "highest_plasma_frequency_eV": 0.75, "resistivity_times_mean_free_path_along_best_axis_1e-16_ohm_m2": 194, "resistivity_times_mean_free_path_along_worst_axis_1e-16_ohm_m2": 252}, "structure": {"cell": {"a": 3.618, "c": 82.852}, "sites": [["V", "6c", 0, 0, 0.0416], ["V", "6c", 0, 0, 0.4583], ["Te", "6c", 0, 0, 0.1041], ["Te", "6c", 0, 0, 0.1458], ["Te", "6c", 0, 0, 0.2708], ["Te", "6c", 0, 0, 0.3125]], "relaxed_in": "r²SCAN+rVV10", "starting_structure": "a calculated one from the Open Quantum Materials Database"}, "ground_state": {"method": "r²SCAN+rVV10", "program": "dft", "energy_above_hull_meV_per_atom": 138, "magnetic_order": "antiferromagnetic", "kind_of_order_is_decided_in_this_method": false}, "notes_on_the_results": {"notes": ["The plasma frequency is 0.52 eV in the ab plane and 0.75 along c, with a root mean square of 0.61. On their own k-mesh, these sums have 0.15 states per eV and atom at the Fermi level.", "The resistivity times λ is 252 × 10⁻¹⁶ Ω m² in the ab plane and 194 along c, with a harmonic mean of 229.", "In this method it has few carriers, whose number rests on a slight overlap of the bands, so these figures are only rough.", "The remaining notes are on the crystal's structure and ground state.", "The crystal's relaxation moved far from the starting structure.", "The crystal's relaxation began in space group C222_1 with 12 atoms in the primitive cell, and ended within 0.03 Å of the higher symmetry of space group R-3m.", "The crystal lies 138 meV per atom above another structure of this formula, one built by analogy with a form of MnTe₂, in space group Pa-3.", "Another structure of this formula, one from the Materials Project in space group P-3m1, lies 34 meV per atom below the crystal.", "The magnetic order is undecided, since the lowest states are too close to rank with confidence.", "The ground state's bands, in r²SCAN+rVV10, touch or overlap only slightly, and that functional can close a real gap."]}, "run_times": {"this_property": ["r²SCAN+rVV10 single point with band energies, 12 runs (12 atoms, 308 k-points, spin-polarised): from 1.7 min (bands at 131 k-points) to 3.9 min (bands at 519 k-points) on 16 vCPUs (AMD EPYC), summing to 34 min.", "BoltzTraP2, band interpolation and Boltzmann transport, 4 runs (12 atoms, 24 bands): from 4 s (131 irreducible k-points) to 41 s (2,596 irreducible k-points) on 4 vCPUs (AMD EPYC), summing to 58 s.", "Together these used 9.0 vCPU-hours."]}}